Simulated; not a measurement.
{"formula": "Cu2MgSiS4", "space_group": "Pmn2_1", "property": "relaxed structure and ground state", "method": {"name": "vdW-DF3-opt2", "program": "VASP 6.6.1", "in_general": "The crystal is relaxed with density functional theory in VASP, a plane-wave PAW code, using vdW-DF3-opt2, a nonlocal van der Waals functional, with spin. DFT starts from a learned potential's guess (PET-MAD or PET-OMat) where that lies near the starting structure, and from the starting structure too where the guess goes far. A few collinear magnetic orders are tried wherever a moment survives, and the relaxation keeps the starting symmetry unless such an order lowers it. All this is at 0 K, for perfectly ordered crystals, without zero-point energy, spin–orbit coupling or a Hubbard U. VASP gives the energies, forces and stresses, and our own optimiser moves the atoms and the cell, with the stress corrected for the finite cutoff."}, "structure": {"cell": {"a": 7.554, "b": 6.407, "c": 6.185}, "sites": [["Cu", "4b", 0.2478, 0.178, 0], ["Mg", "2a", 0, 0.3439, 0.4883], ["Si", "2a", 0, 0.6779, 0.9907], ["S", "2a", 0, 0.3574, 0.8864], ["S", "2a", 0, 0.6954, 0.3389], ["S", "4b", 0.2294, 0.8391, 0.8682]], "relaxed_in": "vdW-DF3-opt2", "starting_structure": "a measured one from the Crystallography Open Database", "before_relaxation": {"space_group": "Pmn2_1", "cell": {"a": 7.563, "b": 6.448, "c": 6.179}, "sites": [["Cu", "4b", 0.2474, 0.1775, 0], ["Mg", "2a", 0, 0.3456, 0.4927], ["Si", "2a", 0, 0.6773, 0.9934], ["S", "2a", 0, 0.3632, 0.8857], ["S", "2a", 0, 0.6917, 0.3361], ["S", "4b", 0.2286, 0.8357, 0.8725]]}}, "values": {"volume_Å3_per_atom": 18.71, "density_g_per_cm3": 3.41, "formation_energy_eV_per_atom": -0.767, "band_gap_eV": 1.68, "least_direct_gap_eV": 1.68, "magnetic_order": "none"}, "measured": ["Measured at an unlisted temperature: a = 7.563 Å, b = 6.448 Å and c = 6.179 Å (Liu et al., Journal of Solid State Chemistry, 2013; COD 1562593). The relaxed volume is 0.7% smaller. In the measured cell, the relaxed fractional coordinates put every atom within 0.04 Å of its measured place."], "notes_on_the_results": {"notes": ["Relaxed Cu₂MgSiS₄: space group Pmn2_1, 16 atoms in the primitive cell, 18.71 Å³ per atom, 3.41 g/cm³", "Neighbours: Cu has 4 S at 2.29 to 2.32 Å [CuS₄ tetrahedron, angles 103 to 113°]. Mg has 4 S (1 at 2.43, 1 at 2.46 and 2 at 2.47 Å) [MgS₄ tetrahedron]. Si has 4 S (1 at 2.15 and 3 at 2.16 Å) [SiS₄ tetrahedron]. S1 has 1 Si at 2.15 Å, 2 Cu at 2.31 Å and 1 Mg at 2.46 Å. S2 has 1 Si at 2.16 Å, 2 Cu at 2.30 Å and 1 Mg at 2.43 Å. S3 has 1 Si at 2.16 Å, 2 Cu at 2.29 and 2.32 Å and 1 Mg at 2.47 Å. The shortest Cu–Mg distance is 3.61 Å, Cu–Si 3.70 Å, Cu–Cu 3.74 Å and Mg–Si 3.75 Å.", "Formation energy: −0.767 eV per atom, from fcc Cu (space group Fm-3m), hcp Mg (space group P6_3/mmc), Si (space group Fd-3m) and orthorhombic S₈ (space group Fddd).", "Magnetism: no moments survive from a start with parallel spins.", "Band gap (vdW-DF3-opt2): 1.68 eV, direct, at Γ."]}, "run_times": {"this_calculation": ["VASP, vdW-DF3-opt2 single point, 2 runs (16 atoms): 53 s (72 k-points) and 54 s (3×3×3 k-mesh, spin-polarised, light settings) on 32 vCPUs (AMD EPYC).", "The learned potential PET-OMat, finite-difference Hessian to precondition DFT's relaxation (16 atoms): 12 s on 4 vCPUs (AMD EPYC).", "VASP, vdW-DF3-opt2 relaxation (16 atoms, 3×3×3 k-mesh, 3 steps): 2.0 min on 32 vCPUs (AMD EPYC).", "VASP, vdW-DF3-opt2 single point with band energies (16 atoms, 36 k-points, bands at 76 k-points): 2.4 min on 32 vCPUs (AMD EPYC).", "Together these used 3.3 vCPU-hours."]}}